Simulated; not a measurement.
{"material": "amorphous SiO₂/largely crystalline HfO₂ with an oxide layer of 75% Ba and 25% Ga", "family": "dipole layers between amorphous silica and largely crystalline hafnia", "design": {"dopant": "Ba", "codopant": "Ga", "share": 25}, "added_cations_1e14_per_cm2": {"Ba": 5.44, "Ga": 1.81}, "method": "Learned potentials made this structure. NEP89 quenched the two films, and PET-MAD relaxed them, and then, with every mass set to 25 u, melted the middle of the stack at 5000 K, held it at 3200 K for 4.5 ps, cooled it to 1400 K in 9 ps and then to 100 K, and relaxed it. r²SCAN at 500 eV (PAW, Γ point, dipole correction) then relaxed it for up to 12 steps, towards 0.12 eV/Å. Atoms tagged 0 stayed where the potentials put them, and those tagged 2 moved as one body. The undoped stacks' and crystalline oxides' values were calculated beforehand in the DFT code, with the same PAW files. A threshold shift is the vacuum step of a blank, which is the same stack with a layer of HfO₂, less this stack's.", "check_against_measurements": "This method missed its check: for six elements, differences between mean shifts were 0.32 V off, where 0.25 was allowed and predicting no change gives 0.44. That supports a large change's direction, and not its size. The other quantities are unchecked. No measured shift was compared for Ba. No measured shift was compared for Ga.", "limits": "There is no silicon channel, gate metal or fixed charge, and the layer was put at the interface by hand. The potentials have no explicit long-range electrostatics. PET-MAD's energies favour large dipoles more than r²SCAN's do, so it probably exaggerates differences between layers. The slab's free faces can set its gap. The melt's height is fixed by an assumed volume for each oxide, which the added thickness mostly repeats.", "note": "This is one small glass. Its step scatters from glass to glass by 0.6 to 1.2 V, depending on the layer, so only the mean of many is a prediction. A state's shares are as the DFT code divides it among the atoms, and another division would give other shares.", "zero_of_the_shifts": "The blank only adds HfO₂ to HfO₂, which should shift nothing, yet its vacuum step lies 0.26 ± 0.05 V from that of the stack with no layer, for an unknown cause. So the zero of these shifts is unsure by about that much, and those from the blank were mostly more negative than the measured ones.", "threshold_shift_of_all_cells_V": {"mean": -0.986, "standard_error": 0.088, "cells": 128, "mean_from_the_stack_with_no_layer": -0.721}, "r2SCAN": {"vacuum_step_hafnia_less_silica_eV": -1.716, "slab_gap_eV": 4.29, "highest_filled_state_shares": {"O": 0.95, "Si": 0.03, "Hf": 0.0, "Ba": 0.02, "Ga": 0.0}, "lowest_empty_state_shares": {"O": 0.38, "Si": 0.0, "Hf": 0.61, "Ba": 0.0, "Ga": 0.0}, "threshold_shift_V": 0.072, "largest_force_left_eV_per_angstrom": 0.278, "dopants": {"Ba": {"effective_coordination_number": 6.22, "oxygen_bond_angstrom": 2.764, "share_of_its_oxygens_on_Si": 0.42, "share_of_its_oxygens_on_Hf": 0.68}, "Ga": {"effective_coordination_number": 3.97, "oxygen_bond_angstrom": 1.852, "share_of_its_oxygens_on_Si": 0.43, "share_of_its_oxygens_on_Hf": 0.43}}, "Si_O_Si_bridges": 42, "oxygens_on_one_Si": 12, "O_O_bonds": 0}, "structure_from_the_learned_potentials": {"cell_angstrom": [10.5, 10.5, 29.0], "elements": "O Si Si O O Si Si O O Si O O Si O O O O O Si O O O O O O O O O Si O O Si O O O Si Si O O O Si O O O Si O O Si O O Si Si Si O Si O O O O Si O O Si Si Si O Si Si O O O O O O Hf O Hf Hf O O O O Hf Hf O Hf O O O O O O Hf Hf O O Hf Hf O O Hf O O Hf Hf O O O O Hf Hf O O Hf O O Hf O O O O O Hf O O Hf O Hf O Hf O O O O Hf O O O Hf O O O O Hf Ba Ba Ba O O O Ga O O O Ba Ga O O Ba O Ba", "tags": "01110100000101101000111101010101000000001111011110100011100101011101100111221122212122111222121122112212222111121121112212121211122222121122112111111111111111111", "positions_angstrom": [[0.079, 10.281, 7.466], [7.995, 4.456, 11.084], [5.915, 6.009, 9.642], [1.121, 3.633, 9.624], [1.404, 2.57, 7.263], [6.708, 3.56, 8.808], [5.028, 10.358, 6.831], [2.867, 2.865, 5.152], [10.083, 4.404, 7.486], [9.795, 4.608, 5.875], [2.537, 8.238, 8.235], [7.84, 3.248, 9.962], [1.362, 2.436, 5.641], [8.717, 7.856, 10.87], [5.634, 2.758, 12.252], [9.0, 10.304, 5.307], [6.438, 7.533, 9.472], [5.268, 10.115, 8.41], [1.043, 3.939, 8.062], [8.203, 4.44, 5.524], [8.573, 9.115, 8.695], [5.11, 7.414, 12.848], [1.711, 1.198, 10.511], [0.848, 9.296, 9.797], [4.459, 1.349, 6.527], [0.324, 10.256, 12.297], [0.972, 0.906, 5.251], [4.315, 8.93, 10.787], [0.024, 10.211, 5.829], [0.828, 3.075, 12.198], [4.045, 9.175, 6.298], [4.756, 2.512, 10.942], [6.815, 3.069, 7.307], [0.403, 8.743, 5.308], [2.076, 5.134, 7.668], [9.358, 0.05, 8.519], [3.682, 5.298, 7.89], [0.218, 3.483, 5.114], [10.279, 6.094, 5.425], [7.656, 1.917, 5.188], [4.251, 8.775, 12.426], [0.646, 3.694, 16.839], [8.224, 3.971, 12.58], [3.28, 3.168, 11.096], [0.621, 7.326, 6.048], [4.321, 5.652, 9.406], [5.364, 3.058, 9.526], [5.218, 10.061, 10.039], [6.803, 9.81, 10.516], [2.228, 7.192, 5.837], [9.899, 6.703, 10.946], [4.264, 2.882, 5.998], [7.805, 0.562, 6.052], [8.265, 0.832, 7.598], [0.591, 0.076, 10.741], [4.679, 0.921, 10.654], [6.723, 5.165, 8.535], [6.435, 10.212, 6.048], [4.238, 3.925, 7.256], [8.272, 1.478, 16.461], [4.31, 6.599, 7.136], [0.734, 6.846, 10.035], [3.308, 7.849, 6.846], [1.7, 2.794, 10.914], [1.083, 7.966, 8.903], [9.698, 0.666, 9.984], [7.058, 3.302, 5.736], [7.645, 8.547, 9.875], [2.774, 8.792, 13.006], [5.545, 3.432, 5.119], [0.199, 7.421, 7.632], [9.196, 5.341, 10.479], [8.088, 0.096, 17.349], [2.486, 2.558, 15.432], [4.136, 3.861, 22.36], [0.254, 3.864, 23.834], [1.385, 5.633, 19.926], [5.895, 7.874, 17.423], [5.551, 5.616, 21.877], [3.022, 5.61, 22.072], [2.696, 0.359, 23.883], [2.526, 5.501, 15.48], [6.8, 2.11, 23.46], [2.596, 4.13, 16.774], [8.273, 5.611, 22.072], [6.8, 9.109, 23.461], [0.946, 1.515, 18.225], [4.347, 7.302, 20.224], [4.16, 3.708, 20.239], [7.945, 7.359, 23.884], [5.505, 3.864, 23.832], [5.549, 2.114, 21.875], [6.583, 8.415, 13.888], [1.551, 9.108, 23.462], [7.802, 7.29, 18.056], [6.271, 9.208, 19.003], [1.55, 5.61, 23.463], [4.137, 7.361, 22.362], [7.785, 6.803, 14.161], [5.127, 6.09, 17.53], [1.55, 2.11, 23.46], [0.255, 0.363, 23.834], [4.46, 0.703, 20.213], [9.388, 3.861, 22.36], [9.387, 7.362, 22.361], [0.254, 7.365, 23.836], [0.3, 2.114, 21.877], [9.653, 1.486, 15.521], [9.37, 10.461, 20.13], [4.776, 5.479, 19.44], [10.278, 3.207, 18.636], [3.023, 9.11, 22.072], [0.236, 8.284, 14.645], [8.429, 9.238, 18.758], [7.946, 0.359, 23.883], [4.054, 8.839, 17.729], [8.457, 5.852, 19.488], [2.354, 10.34, 19.536], [2.695, 7.357, 23.885], [3.022, 2.112, 22.071], [10.314, 8.939, 18.112], [8.272, 9.111, 22.072], [2.838, 1.985, 19.53], [2.696, 3.86, 23.886], [9.172, 7.526, 20.283], [9.386, 0.361, 22.359], [1.61, 7.578, 19.832], [1.027, 1.45, 16.197], [6.692, 4.956, 19.392], [4.136, 0.361, 22.36], [5.504, 0.365, 23.833], [0.301, 5.615, 21.878], [8.272, 2.112, 22.07], [5.504, 7.364, 23.836], [4.274, 9.275, 19.626], [0.301, 9.114, 21.876], [9.087, 3.892, 20.193], [2.8, 5.398, 18.512], [6.801, 5.61, 23.462], [5.551, 9.114, 21.878], [10.336, 5.442, 18.678], [1.456, 3.516, 19.838], [7.946, 3.86, 23.885], [0.691, 9.342, 19.831], [4.594, 0.719, 15.475], [7.959, 1.289, 12.512], [6.683, 2.239, 19.607], [3.653, 2.506, 17.857], [8.593, 2.584, 17.668], [8.228, 9.335, 13.348], [1.268, 9.502, 13.727], [6.007, 8.785, 15.711], [6.558, 5.384, 11.049], [5.226, 9.892, 13.178], [5.883, 4.876, 13.622], [9.298, 7.824, 13.66], [10.258, 6.705, 12.511], [1.836, 10.363, 15.315], [0.214, 4.534, 13.954], [6.982, 1.779, 15.561], [1.797, 7.735, 16.666]]}, "structure_after_r2SCAN": {"cell_angstrom": [10.5, 10.5, 29.0], "elements": "O Si Si O O Si Si O O Si O O Si O O O O O Si O O O O O O O O O Si O O Si O O O Si Si O O O Si O O O Si O O Si O O Si Si Si O Si O O O O Si O O Si Si Si O Si Si O O O O O O Hf O Hf Hf O O O O Hf Hf O Hf O O O O O O Hf Hf O O Hf Hf O O Hf O O Hf Hf O O O O Hf Hf O O Hf O O Hf O O O O O Hf O O Hf O Hf O Hf O O O O Hf O O O Hf O O O O Hf Ba Ba Ba O O O Ga O O O Ba Ga O O Ba O Ba", "tags": "01110100000101101000111101010101000000001111011110100011100101011101100111221122212122111222121122112212222111121121112212121211122222121122112111111111111111111", "positions_angstrom": [[0.079, 10.281, 7.466], [7.991, 4.52, 11.038], [5.884, 6.013, 9.61], [1.105, 3.664, 9.625], [1.404, 2.57, 7.263], [6.688, 3.56, 8.809], [5.028, 10.358, 6.831], [2.867, 2.865, 5.152], [10.083, 4.404, 7.486], [9.795, 4.608, 5.875], [2.537, 8.238, 8.235], [7.847, 3.282, 9.941], [1.362, 2.436, 5.641], [8.647, 7.843, 10.818], [5.484, 2.769, 12.38], [9.0, 10.304, 5.307], [6.397, 7.526, 9.372], [5.268, 10.115, 8.41], [1.043, 3.939, 8.062], [8.203, 4.44, 5.524], [8.516, 9.155, 8.706], [5.188, 7.423, 12.544], [1.8, 1.191, 10.264], [0.816, 9.278, 9.736], [4.459, 1.349, 6.527], [0.511, 10.353, 12.182], [0.972, 0.906, 5.251], [4.124, 8.92, 10.606], [0.024, 10.211, 5.829], [0.754, 2.848, 12.089], [4.045, 9.175, 6.298], [4.737, 2.519, 10.996], [6.815, 3.069, 7.307], [0.403, 8.743, 5.308], [2.076, 5.134, 7.668], [9.358, 0.05, 8.519], [3.682, 5.298, 7.89], [0.218, 3.483, 5.114], [10.279, 6.094, 5.425], [7.656, 1.917, 5.188], [4.127, 8.623, 12.227], [0.888, 4.42, 16.371], [8.262, 4.098, 12.528], [3.24, 3.168, 11.101], [0.621, 7.326, 6.048], [4.287, 5.65, 9.409], [5.366, 3.074, 9.587], [5.134, 10.059, 10.026], [6.682, 9.702, 10.595], [2.228, 7.192, 5.837], [9.858, 6.736, 10.914], [4.264, 2.882, 5.998], [7.805, 0.562, 6.052], [8.265, 0.832, 7.598], [0.681, 0.101, 10.608], [4.656, 0.935, 10.65], [6.669, 5.157, 8.499], [6.435, 10.212, 6.048], [4.238, 3.925, 7.256], [8.538, 1.955, 16.025], [4.31, 6.599, 7.136], [0.742, 6.856, 10.057], [3.308, 7.849, 6.846], [1.706, 2.732, 10.82], [1.092, 7.934, 8.892], [9.751, 0.703, 9.951], [7.058, 3.302, 5.736], [7.57, 8.538, 9.841], [2.674, 8.389, 12.843], [5.545, 3.432, 5.119], [0.199, 7.421, 7.632], [9.196, 5.377, 10.393], [8.31, 0.593, 16.896], [2.546, 2.717, 15.091], [4.377, 4.43, 21.84], [0.495, 4.432, 23.315], [1.724, 6.157, 19.466], [6.263, 8.482, 16.859], [5.792, 6.185, 21.357], [3.263, 6.18, 21.552], [2.937, 0.928, 23.363], [3.303, 5.524, 14.973], [7.04, 2.679, 22.941], [2.885, 4.374, 16.392], [8.514, 6.18, 21.552], [7.041, 9.678, 22.941], [1.344, 2.113, 17.738], [4.586, 7.855, 19.716], [4.438, 4.3, 19.732], [8.186, 7.928, 23.364], [5.746, 4.433, 23.312], [5.79, 2.682, 21.355], [6.645, 8.714, 13.372], [1.792, 9.677, 22.942], [8.16, 7.837, 17.513], [6.625, 9.702, 18.546], [1.791, 6.178, 22.943], [4.378, 7.93, 21.842], [7.66, 7.114, 14.096], [5.424, 6.743, 17.031], [1.791, 2.679, 22.94], [0.496, 0.932, 23.314], [4.776, 1.268, 19.71], [9.629, 4.43, 21.84], [9.628, 7.931, 21.841], [0.495, 7.934, 23.317], [0.541, 2.683, 21.357], [9.932, 1.806, 15.105], [9.675, 11.016, 19.639], [5.073, 6.064, 18.905], [10.59, 3.788, 18.109], [3.264, 9.679, 21.552], [0.291, 8.335, 14.578], [8.773, 9.753, 18.276], [8.187, 0.928, 23.363], [4.411, 9.407, 17.236], [8.757, 6.421, 18.957], [2.681, 10.89, 19.063], [2.936, 7.926, 23.365], [3.263, 2.681, 21.551], [10.687, 9.616, 17.577], [8.513, 9.68, 21.552], [3.156, 2.506, 19.059], [2.937, 4.429, 23.366], [9.439, 8.114, 19.762], [9.627, 0.93, 21.839], [1.882, 8.108, 19.293], [1.259, 1.475, 15.808], [6.984, 5.533, 18.85], [4.376, 0.93, 21.84], [5.745, 0.934, 23.313], [0.542, 6.184, 21.358], [8.514, 2.681, 21.551], [5.745, 7.933, 23.316], [4.664, 9.826, 19.118], [0.542, 9.683, 21.356], [9.35, 4.453, 19.664], [3.095, 5.884, 17.98], [7.042, 6.178, 22.942], [5.792, 9.683, 21.358], [10.657, 6.016, 18.25], [1.762, 4.051, 19.341], [8.187, 4.428, 23.365], [1.021, 9.9, 19.333], [4.884, 1.238, 14.692], [8.691, 1.566, 12.53], [6.972, 2.841, 19.094], [4.085, 2.999, 17.407], [8.92, 3.076, 17.181], [8.41, 9.493, 13.056], [1.345, 9.42, 13.528], [6.27, 9.399, 15.155], [6.548, 5.408, 11.004], [4.935, 9.859, 12.939], [5.946, 5.057, 13.687], [9.289, 7.93, 13.653], [10.191, 6.764, 12.484], [2.07, 10.408, 14.965], [0.801, 4.744, 13.646], [7.286, 2.294, 15.1], [2.288, 7.964, 16.308]]}, "run_times": ["melt and quench of 2 cells with the learned potential PET-MAD, 64 runs (161 atoms): 2,061 to 5,702 s each on 4 vCPUs (AMD EPYC, Intel Xeon).", "r²SCAN relaxation, 128 runs (161 atoms): 118 to 1,322 s each on 16 vCPUs (AMD EPYC, Intel Xeon).", "HSE06 single point, 4 runs (161 atoms): 533 to 965 s each on 16 vCPUs (AMD EPYC, Intel Xeon)."]}